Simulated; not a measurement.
{"formula": "Ca4AuGa", "space_group": "C2/c", "property": "Mössbauer parameters", "of": {"nucleus": "197Au"}, "method": {"name": "r²SCAN", "program": "dft", "known_error": "Those of linear gold(I) were 11 to 38% too small, and those of square-planar gold(III) up to 1.9 mm/s off, most of all where the measured one is near zero."}, "notes": ["Spin–orbit coupling is left out, which can move the gradients at and beside Au. In our tests it moved some heavy elements' by next to nothing, and Bi's in Bi₂Se₃ by over half.", "The line was fitted to shifts from −1.47 to +2.45 mm/s, so one outside that range may be further off."], "structure": {"cell": {"a": 9.614, "b": 13.825, "c": 6.804, "beta": 124.88}, "sites": [["Ca", "8f", 0.1286, 0.1789, 0.0969], ["Ca", "8f", 0.194, 0.442, 0.2563], ["Au", "4e", 0, 0.6357, 0.25], ["Ga", "4e", 0, 0.0018, 0.25]], "relaxed_in": "r²SCAN", "starting_structure": "a calculated one from the Alexandria database"}, "values": {"sites": {"Au": {"isomer_shift_mm_per_s": null, "quadrupole_splitting_mm_per_s": 1.39, "Vzz_1e21_V_per_m2": 12.9, "asymmetry": 0.36, "Vzz_axis": "at 32° to its shortest bond (to Ca)"}}}, "ground_state": {"method": "r²SCAN", "program": "dft", "energy_above_hull_meV_per_atom": 52, "magnetic_order": "none"}, "notes_on_the_results": {"notes": ["The parameters are for atoms at rest. Velocities are for the γ ray of 77.3 keV. The splitting has the sign of eQVzz, for the ground level's tabulated quadrupole moment Q of +547 mb (Stone, IAEA, INDC(NDS)-0833, 2021).", "At Au the isomer shift comes out as +6.87 mm/s.", "By Löwdin's projections in the DFT code, Au's d orbitals hold 9.70 electrons, and dxy + dx²−y² − (dxz + dyz)/2 − dz² is +0.01, with z along the axis of Vzz. These counts move charge from anions to cations, so they compare only between sites with like neighbours, and to about 0.03 electron. A positive imbalance makes Vzz more positive, but uneven p orbitals, which aren't counted, often outweigh it.", "The isomer shift is against a source in Pt, from the density at the nucleus by a straight line that is fitted to the measured shifts of 12 sites. It misses those by nearly a fifth of their range, so the shift isn't given as a value."]}, "run_times": {"this_property": ["r²SCAN single point with electric field gradients (12 atoms, 504 k-points): 4.3 min on 4 vCPUs (Intel Xeon).", "r²SCAN single point with electric field gradients on a coarser k-mesh as a check (12 atoms, 240 k-points): 95 s on 4 vCPUs (Intel Xeon).", "r²SCAN single point (12 atoms, 240 k-points): 20 s on 16 vCPUs (AMD EPYC).", "Together these used 29 vCPU-minutes."]}}